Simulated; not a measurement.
{"what": "The passage of one Au atom through monolayer 1H-TaS₂ with no defect.", "series": ["Metals through monolayer 1H-TaS₂ with no defect (the metal changes)", "Au through openings in monolayer 1H-TaS₂ (the opening changes)", "Au through sheets with no defect (the sheet changes)"], "method": "Plane-wave PAW DFT in our DFT code, with a smooth cutoff about 420 eV, Gaussian smearing of 0.1 eV, a dipole correction and a search for lower electronic states at each minimum and top. Structures, and every value that names no other method, are from rev-vdW-DF2 on a shifted 2×2 k-mesh, at its own lattice constant. The values of r²SCAN+rVV10, RPBE are single points at those structures, and not their own minima or saddles. RPBE has no dispersion. In our tests r²SCAN+rVV10 made cells of this sheet magnetic with no guest, which is probably false and makes that method's values noisy. Each value under energies includes the change that rev-vdW-DF2 gave on a shifted 4×4 k-mesh. The periodic cell is neutral, with one guest, and the sheet free-standing, with no substrate, metal film or field. Energies are static, with no zero-point or thermal terms, and with collinear spin and no spin–orbit coupling.", "search": "The learned potential PET-MAD-S 1.6 proposed the structures: it dropped the atom on up to ten spots of each face (or of one, where they're alike) and put it at 16 random places in the sheet, all within 2.5 Å of the cell's middle, and relaxed 15 ways through, of which 3 had their minima relaxed in DFT. The minima and tops given here were then relaxed in rev-vdW-DF2, with every atom free and the cell fixed, the tops by a climbing elastic band. The atom was also dropped on any of the usual sites that those lacked in rev-vdW-DF2 itself. The path is the lowest over all those hops, which may be joined through copies by symmetry. Hops that looked far lower than the highest weren't climbed. No path was tried on which the atom stays behind in place of one of the sheet's, so a lower route may exist. The landings and the path were chosen on the coarser k-mesh. In choosing the deepest minimum, one more within 0.15 eV of the lowest was also compared on the finer one.", "lab_check": "The barriers are unchecked, as we found no measured one for a metal's passage through a known opening. Against related measurements, mostly on supported sheets or bulk crystals, r²SCAN+rVV10 missed two of our marks. Taking a top under the free atom's energy plus 0.3 eV as passable, it gave 4 of 5 reported outcomes (3 of them inferred with DFT's help), but not the only one that was blocked, Au at bilayer silica. For K on graphene it gave a binding 46% (0.46 eV) stronger, and a height just over 7% lower, than those on graphite, against marks of 25% and 7%. It met our marks on 6 bond lengths in graphene's holes (1.2% off on average; 4 are EXAFS fits of N-doped carbon powders) and on adatoms' sites and magnetism (5 of 6 right, but not Co's site).", "known_errors": "The search can miss a lower path or minimum. A second one, with other random starts and twice the effort, moved 5 of 58 random cases' barriers by over 0.1 eV: one down by 0.4 eV (53%), and four up by 8 to 14%. Another learned potential led DFT to a barrier over 0.1 eV lower in 2 of 27 (by 4 to 5%), and to such a deeper minimum in 1 of 28 (by 7% of its binding). Cells about twice as large moved 10 barriers by 0.05 eV on average (1.5% of their mean, but 45% of the smallest), and their binding energies by up to 7%, though the cases that depend most on the k-mesh weren't among them. In 4 cases VASP, on the same structures, differed by up to 0.02 eV in the barrier (at most 8%) and up to 0.13 eV in the binding energy (29% of that one).", "definitions": "A minimum counts if the guest has pulled none of the sheet's atoms from its place, or else only where no other was found. A landing is the lowest such one that an atom dropped from that side relaxed into, which can lie within the sheet, or at which the proposed paths stopped at over 2.1 Å from the middle on that side, if the way from there has the same top. A barrier is the path's top over that landing, so it leaves out the energy to get away again afterwards. The binding energy is the free atom's and the empty sheet's, less that of the deepest minimum that counts, which needn't lie on the path. A height is over the sheet's middle plane, as that lies about the atom. The solid metal is fcc Au.", "empty_sheet": {"cell": "Ta16S32", "unstrained_lattice_constant_A": 3.325, "faces_are_alike": true, "widest_straight_channel_radius_to_the_nuclei_A": 1.92, "cell_moment_muB": {"rev-vdW-DF2": 0.0, "r²SCAN+rVV10": 0.02, "RPBE": 0.05}, "work_function_of_the_upper_face_eV": 6.12}, "free_atom_moment_muB": {"rev-vdW-DF2": 1.0, "r²SCAN+rVV10": 1.0, "RPBE": 1.0}, "energies": {"barrier_from_above_eV": {"rev-vdW-DF2": 3.33, "r²SCAN+rVV10": 3.53, "RPBE": 3.43}, "binding_energy_eV": {"rev-vdW-DF2": 1.77, "r²SCAN+rVV10": 1.7, "RPBE": 0.93}, "top_over_the_free_atom_eV": {"rev-vdW-DF2": 1.56, "r²SCAN+rVV10": 1.82, "RPBE": 2.5}, "deepest_minimum_over_the_solid_metal_eV": {"rev-vdW-DF2": 1.6}, "top_over_the_solid_metal_eV": {"rev-vdW-DF2": 4.93}}, "agreement": {"barrier_from_above": "The 3 functionals span 0.20 eV (6% of rev-vdW-DF2's value), and agree on the sign.", "binding_energy": "The 3 functionals span 0.84 eV (47% of rev-vdW-DF2's value), and agree on the sign.", "top_over_the_free_atom": "The 3 functionals span 0.94 eV (60% of rev-vdW-DF2's value), and agree on the sign."}, "rates": {"about": "log₁₀ of the passages a second of an atom at the upper landing, by Arrhenius's law with an assumed, and not calculated, attempt frequency of 10¹³ per second. It leaves out getting away on the far side, and the atom's leaving by easier ways.", "at_100_C": {"rev-vdW-DF2": -32.0, "r²SCAN+rVV10": -34.7, "RPBE": -33.3, "spread_in_decades": 2.7}, "at_400_C": {"rev-vdW-DF2": -11.9, "r²SCAN+rVV10": -13.4, "RPBE": -12.7, "spread_in_decades": 1.5}}, "landing_from_above": {"height_A": 2.94, "nearest_neighbours_A": {"S": [2.49, 2.49, 2.49], "Ta": [2.94]}, "guest_hirshfeld_moment_muB": 0.0, "guest_bader_charge_e": 0.22, "largest_move_of_a_sheet_atom_A": 0.15, "cell_moment_muB": {"rev-vdW-DF2": 0.0, "r²SCAN+rVV10": 0.6, "RPBE": 0.0}, "work_function_of_the_upper_face_eV": 5.7}, "top_of_the_path": {"height_A": 0.71, "nearest_neighbours_A": {"S": [2.35, 2.38], "Ta": [2.76, 2.94, 3.0]}, "guest_hirshfeld_moment_muB": 0.0, "guest_bader_charge_e": -0.12, "sheet_bonds_opened": ["S–Ta from 2.48 to 4.15 Å", "S–Ta from 2.48 to 4.71 Å", "S–Ta from 2.48 to 4.70 Å", "S–Ta from 2.47 to 4.71 Å"], "sheet_bonds_made": ["S–Ta from 5.31 to 2.72 Å", "S–Ta from 4.15 to 2.39 Å"], "largest_move_of_a_sheet_atom_A": 2.42, "cell_moment_muB": {"rev-vdW-DF2": 0.0, "r²SCAN+rVV10": 0.78, "RPBE": 0.0}, "work_function_of_the_upper_face_eV": 5.71, "energy_of_bending_the_sheet_alone_eV": 5.1}, "path": {"about": "From above to below, in rev-vdW-DF2, without the finer mesh. Energies count from the landing from above, and the images' include the smearing's entropy.", "steps": [{"minimum_eV": 0.0, "height_A": 2.94, "nearest_neighbours_A": {"S": [2.49, 2.49, 2.49], "Ta": [2.94]}}, {"hop": "not climbed, as it looked far lower than the highest"}, {"minimum_eV": 0.03, "height_A": 3.64, "nearest_neighbours_A": {"S": [2.24]}}, {"hop": "climbed", "top_eV": 3.37, "images_height_A": [3.64, 2.93, 2.06, 1.59, 0.71, -0.71, -1.76, -2.92, -3.64], "images_eV": [0.04, 0.0, 1.25, 2.88, 3.39, 2.36, 1.11, 0.01, 0.04], "images_cell_moment_muB": [0, 0, 0, 0, 0, 0, 0, 0, 0]}, {"minimum_eV": 0.03, "height_A": -3.64, "nearest_neighbours_A": {"S": [2.24]}}, {"hop": "not climbed, as it looked far lower than the highest"}, {"minimum_eV": 0.0, "height_A": -2.94, "nearest_neighbours_A": {"S": [2.49, 2.49, 2.49], "Ta": [2.94]}}], "higher_paths_tops_eV": [3.92, 3.99]}, "structures": {"about": "Cartesian positions in Å, from rev-vdW-DF2, of the guest and of 24 of the sheet's atoms about its way.", "cell": [[13.302, 0.0, 0.0], [-6.651, 11.52, 0.0], [0.0, 0.0, 17.0]], "empty": ["Ta 0.00 1.92 0.00", "S 1.66 0.96 1.57", "S 1.66 0.96 -1.57", "Ta -1.66 4.79 0.00", "S 0.00 3.84 1.57", "S 0.00 3.84 -1.57", "Ta 1.66 -0.96 0.00", "S 3.32 -1.92 1.56", "S 3.32 -1.92 -1.56", "Ta 3.31 1.92 0.00", "Ta 1.65 4.79 0.00", "S 3.32 3.84 -1.56", "S -4.99 0.96 1.57", "S -4.99 0.96 -1.57", "S -3.33 -1.92 1.57", "S -3.33 -1.92 -1.57", "Ta -3.33 1.92 0.00", "S -1.66 0.96 1.57", "S -1.66 0.96 -1.57", "S -3.32 3.84 1.57", "S -3.32 3.84 -1.57", "Ta -1.67 -0.96 0.00", "S 0.00 -1.92 1.57", "S 0.00 -1.92 -1.57"], "landing_from_above": ["Au 0.00 1.92 2.97", "Ta 0.01 1.92 0.04", "S 1.79 0.89 1.58", "S 1.66 0.96 -1.50", "Ta -1.73 4.79 0.00", "S 0.00 3.98 1.57", "S 0.00 3.84 -1.49", "Ta 1.62 -1.01 0.00", "S 3.34 -1.93 1.54", "S 3.32 -1.91 -1.56", "Ta 3.34 1.98 0.00", "Ta 1.73 4.79 0.00", "S 3.33 3.84 -1.60", "S -5.01 0.96 1.55", "S -4.98 0.96 -1.57", "S -3.34 -1.93 1.54", "S -3.32 -1.91 -1.56", "Ta -3.35 1.98 0.00", "S -1.78 0.89 1.57", "S -1.66 0.96 -1.49", "S -3.34 3.85 1.61", "S -3.33 3.84 -1.60", "Ta -1.62 -1.01 0.00", "S 0.00 -1.94 1.60", "S 0.00 -1.93 -1.60"], "top_of_the_path": ["Au -0.73 1.80 1.04", "Ta 2.01 2.00 1.35", "S 1.62 0.25 2.75", "S 1.65 1.04 -0.80", "Ta -1.54 4.75 -0.12", "S 0.35 3.85 1.59", "S 0.00 3.87 -1.77", "Ta 1.62 -1.07 0.55", "S 3.47 -2.03 1.74", "S 3.14 -1.83 -1.36", "Ta 3.69 2.28 -0.95", "Ta 1.61 4.95 -0.41", "S 3.36 4.22 -2.19", "S -5.33 0.96 1.52", "S -5.03 0.98 -1.63", "S -3.56 -2.10 1.54", "S -3.31 -1.83 -1.54", "Ta -3.51 1.81 0.09", "S -2.43 0.61 2.12", "S -1.74 0.98 -1.31", "S -3.29 3.85 1.50", "S -3.29 3.78 -1.55", "Ta -1.87 -0.86 0.25", "S -0.22 -2.05 1.81", "S 0.00 -1.69 -1.23"]}, "run_times": ["relaxation with rev-vdW-DF2 in our DFT code (3 atoms): 9 s on 8 vCPUs (AMD EPYC).", "starting structures, relaxed by the learned potential PET-MAD-S 1.6 (48 atoms): 29 s on 4 vCPUs (AMD EPYC).", "rev-vdW-DF2 relaxations in our DFT code, with searches for lower electronic states, 8 runs (48 to 49 atoms): 63 to 203 s each on 16 vCPUs (AMD EPYC).", "a search for resting places and paths, by the learned potential PET-MAD-S 1.6 (49 atoms): 1,129 s on 8 vCPUs (AMD EPYC).", "rev-vdW-DF2 climbing elastic band in our DFT code, with a search for lower electronic states at its top, 3 runs (49 atoms): 514 to 592 s each on 16 vCPUs (AMD EPYC).", "single points in our DFT code, with searches for lower electronic states, by rev-vdW-DF2, r²SCAN+rVV10, RPBE, 5 runs (1 to 49 atoms): 34 to 2,464 s each on 16 vCPUs (AMD EPYC).", "single points in our DFT code, with searches for lower electronic states, by rev-vdW-DF2 (48 atoms): 145 s on 16 vCPUs (AMD EPYC).", "rev-vdW-DF2 relaxation of the solid metal in our DFT code (1 atoms): 13 s on 8 vCPUs (AMD EPYC)."]}